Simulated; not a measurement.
{"formula": "La2Ga5Al", "space_group": "Amm2", "property": "optical response and colour of a metal", "method": {"name": "r²SCAN", "program": "dft", "known_error": "In our tests on 21 metals, its reflectance near 633 nm missed the measured one by 4 percentage points in the median, but by 19 to 28 in copper, TiN and AuAl₂, and in an earlier test by 38 in VN."}, "notes": ["The spectrum is that of independent particles, without local fields or spin–orbit coupling. The free electrons' damping isn't calculated, but taken as 0.1 eV. The transitions between bands are smeared by 0.1 eV, and their lifetimes, which would smooth peaks and dips, are left out.", "A reflectance is a flat surface's at normal incidence, and the colour is that of its mirror reflection in daylight. They and ε are means over polarisations. The film is free-standing and has that mean ε, and the sunlight is AM1.5G. The sphere is far smaller than the wavelength, and a value for a range is a mean over photon energy.", "r²SCAN misplaces the f levels of La, so the transitions from or to them are unreliable.", "The lowest plasmon is taken as the first energy at which ε₁ rises through zero with an ε₂ under 2, or under 5 if that zero is sharp. The strongest peak of energy loss can lie far higher. Over 8 eV ε₁ often grazes zero, so the plasmon can be many eV wide, and another zero could have counted. Its energy hasn't been tested against measurement."], "values": {"unscreened_plasma_energy_of_free_electrons_eV": 3.75, "least_unscreened_plasma_energy_over_polarisations_eV": 2.8, "polarisation_of_plasmon_and_onset": "along a", "lowest_plasmon_eV": 13.23, "interband_onset_eV": null, "reflectance_percent": {"450 nm": 60, "550 nm": 63, "633 nm": 67, "650 nm": 67}, "permittivity_at_633_nm": {"ε1": -12, "ε2": 29}, "interband_ε2": {"0.5 eV": 40, "0.75 eV": 37, "1 eV": 38, "1.25 eV": 42, "1.5 eV": 44, "2 eV": 27, "3 eV": 13, "5 eV": 11}, "plasmonic_quality_−ε1/ε2_at_633_nm": 0.4, "colour_CIELAB": {"L*": 84, "a*": 2, "b*": 4, "C*": 5}, "sunlight_absorbed_by_an_opaque_piece_percent": 37, "daylight_through_a_10_nm_film_percent": 19, "width_of_hyperbolic_range_eV": 0.0, "absorption_of_a_small_sphere_in_water_um2_per_um3": {"400 to 700 nm": 14, "700 to 1350 nm": 3.1}, "mean_interband_ε2_from_800_to_2500_nm": 40}, "structure": {"cell": {"a": 4.493, "b": 6.69, "c": 11.566}, "sites": [["La", "2a", 0, 0, 0], ["La", "2b", 0.5, 0, 0.3328], ["Ga", "2a", 0, 0, 0.5312], ["Ga", "4d", 0, 0.2062, 0.737], ["Ga", "4e", 0.5, 0.208, 0.595], ["Al", "2b", 0.5, 0, 0.7967]], "relaxed_in": "r²SCAN", "starting_structure": "a calculated one from the Open Quantum Materials Database"}, "ground_state": {"method": "r²SCAN", "program": "dft", "energy_above_hull_meV_per_atom": 45, "magnetic_order": "none"}, "notes_on_the_results": {"notes": ["The free electrons' plasma energy is 3.75 eV (5.1 along a, 2.8 along b and 2.9 along c). The plasmon is given for light polarised along a, where the crystal conducts best. That polarisation's ε₁ first rises through zero at 0.98 eV, but with an ε₂ of 43 that is too damped to count as a plasmon. The lowest zero that is sharp, or has little loss, is the plasmon at 13.23 eV.", "For light polarised along a, the ε₂ of the transitions between bands is already over 1 at 0.3 eV, the lowest energy that is looked at, so no onset is given. A clear window, in which it stays under 1 just above the plasmon, is looked for only where the plasmon lies under 5 eV.", "At 633 nm, by axis, ε is −22 + 30i along a, −7.7 + 29i along b and −6.0 + 29i along c. Depending on the polarisation, it reflects 75% along a, 64% along b and 63% along c, a contrast of 11 points by the unrounded values.", "The absorption of a small sphere of it in water has no strong, clear peak between 0.5 and 5 eV, but rises to 51 μm² per μm³ by 5 eV. The sphere's plasmon needs ε₁ near −3.5 and a small ε₂.", "From 0.42 eV to 0.97 eV, ε₁ is negative for one polarisation and positive for another, and that is the widest of several such stretches. But to count as hyperbolic it has to be larger in size than ε₂ in both, and no such range is 0.05 eV wide. Within that stretch it comes nearest at 0.72 eV, where ε is −35 + 44i along a, 24 + 40i along b and 20 + 37i along c."]}, "run_times": {"this_property": ["r²SCAN single point with independent-particle optics (8 atoms, 360 k-points, 180-point k-mesh for the optics, 120 bands, k·p interpolation between the k-points): 2.2 min on 4 vCPUs (AMD EPYC)."]}}